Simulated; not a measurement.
{"formula": "BaAgBi2", "space_group": "P4/nmm", "property": "plasma frequency and Fermi velocity", "method": {"name": "r²SCAN+rVV10", "program": "The DFT code and BoltzTraP2 26.3.1", "known_error": "In our tests on 28 metals, its plasma frequencies missed the measured ones by 13% in the median and were mostly too high, most of all in the magnets Fe and FeSn, at 1.7 and 2.6 times the measured."}, "notes": ["The sums over the Fermi surface are at 300 K, without spin–orbit coupling. The plasma frequency is Drude's, unscreened. All electrons are taken to have one mean free path λ, which isn't calculated. Correlations that make electrons heavier are left out."], "caution": "Some of these results are doubtful; see the notes after them.", "values": {"plasma_frequency_eV": 3.71, "rms_fermi_velocity_1e5_m_per_s": 5.21, "resistivity_times_mean_free_path_1e-16_ohm_m2": 21.0, "lowest_plasma_frequency_eV": 1.87, "highest_plasma_frequency_eV": 4.35, "resistivity_times_mean_free_path_along_best_axis_1e-16_ohm_m2": 15.8, "resistivity_times_mean_free_path_along_worst_axis_1e-16_ohm_m2": 61.6}, "structure": {"origin_choice": 2, "cell": {"a": 4.754, "c": 11.332}, "sites": [["Ba", "2c", 0.25, 0.25, 0.2472], ["Ag", "2a", 0.75, 0.25, 0], ["Bi", "2b", 0.75, 0.25, 0.5], ["Bi", "2c", 0.25, 0.25, 0.8552]], "relaxed_in": "r²SCAN+rVV10", "starting_structure": "a calculated one from the Alexandria database"}, "ground_state": {"method": "r²SCAN+rVV10", "program": "dft", "energy_above_hull_meV_per_atom": 80, "magnetic_order": "none"}, "notes_on_the_results": {"notes": ["The plasma frequency is 4.35 eV in the ab plane and 1.87 along c, with a root mean square of 3.71. On their own k-mesh, these sums have 0.62 states per eV and atom at the Fermi level.", "The resistivity times λ is 15.8 × 10⁻¹⁶ Ω m² in the ab plane and 61.6 along c, with a harmonic mean of 21.0.", "These figures aren't quite converged: between the two densest k-meshes that were used, the lowest, the middle and the highest plasma frequency differ by 0.01, 0.27 and 0.27 eV, and their root mean square by 6%.", "A check of the slopes at some points suggests that the interpolation makes the plasma frequency about 4% too low."]}, "run_times": {"this_property": ["r²SCAN+rVV10 single point with band energies (8 atoms, 192 k-points, bands at 40 k-points): 22 s on 4 vCPUs (AMD EPYC).", "r²SCAN+rVV10 single point with band energies, 19 runs (8 atoms, 192 k-points): from 9 s (bands at 92 k-points) to 48 s (bands at 1,624 k-points) on 16 vCPUs (AMD EPYC), summing to 8.8 min.", "BoltzTraP2, band interpolation and Boltzmann transport, 5 runs (8 atoms, 6 bands): from 5 s (40 irreducible k-points) to 23 s (1,350 irreducible k-points) on 4 vCPUs (AMD EPYC), summing to 51 s.", "BoltzTraP2, band interpolation and Boltzmann transport, 2 runs (8 atoms, 6 bands): 71 s (3,570 irreducible k-points) and 6.9 min (9,744 irreducible k-points) on 32 vCPUs.", "Together these used 6.7 vCPU-hours."]}}